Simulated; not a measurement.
{"formula": "Zr3Al4C6", "space_group": "R-3m", "property": "orbital make-up of the electronic states", "method": {"name": "r²SCAN, with Löwdin's projections of the states", "program": "our DFT code", "known_error": "In our tests on 61 crystals, our DFT code and VASP agreed within 0.05 eV on a centre and 1 point on a share nine times in ten, but another choice of orbitals often changes a share by 10 to 60% of itself, and typically moves a centre by 0.1 eV, or by 0.3 for an early metal's d and 0.7 for a metal's p."}, "notes": ["Our DFT code projects the states on free atoms' orbitals, made orthogonal by Löwdin's method, and our own script averages over energy, so counts and shares are approximate.", "A shell's centre is the mean energy of the middle 80% of its filled states, over all its element's atoms, and its marks are the means around their 10% and 90% points. Its count includes its share of the bonds, so a formally empty shell has one too.", "Energies are from the Fermi level, and states are counted down to −17 eV. A shell may have gaps between its marks, so its centre is a mean and needn't be a level. Weight in a distant band can pull a mark far out, and the centre too.", "Densities of states are of both spins, and are converged to about 5%, except beside narrow peaks and in dips. Those at the Fermi level are averaged over about 0.1 eV, so beside a steep edge they take in its tail.", "The rest of the states lies in shells that aren't named, such as most elements' outer s, or in no orbital, as between the atoms. Most metals' empty p shells aren't projected on, so their neighbours' counts and shares take in part of that weight.", "The remaining notes are on the crystal's structure and ground state.", "A measured crystal that otherwise matches it is reported with a distortion to a lower symmetry, which the calculated one lacks."], "structure": {"cell": {"a": 3.34, "c": 49.187}, "sites": [["Zr", "3a", 0, 0, 0], ["Zr", "6c", 0, 0, 0.3885], ["Al", "6c", 0, 0, 0.148], ["Al", "6c", 0, 0, 0.2314], ["C", "6c", 0, 0, 0.0837], ["C", "6c", 0, 0, 0.192], ["C", "6c", 0, 0, 0.3055]], "relaxed_in": "r²SCAN", "starting_structure": "a calculated one from the Materials Project"}, "values": {"filled_shells": {"Zr 4d": {"electrons_per_atom": 2.7, "centre_eV": null, "lower_mark_eV": null, "upper_mark_eV": -1.4}, "Al 3p": {"electrons_per_atom": 1.5, "centre_eV": null, "lower_mark_eV": null, "upper_mark_eV": -1.5}, "C 2p": {"electrons_per_atom": 3.6, "centre_eV": -2.68, "lower_mark_eV": -5.2, "upper_mark_eV": -0.8}}, "states_at_the_fermi_level_per_eV_per_atom": 0.15, "mean_states_per_eV_per_atom_in_ranges_from_the_fermi_level": {"−1.5 to 0 eV": 0.37, "−0.3 to 0 eV": 0.17, "0 to 0.3 eV": 0.11, "0 to 1.5 eV": 0.11}, "shares_at_the_fermi_level_percent": {"C 2p": 73, "Zr 4d": 19, "Al 3p": 4, "the rest": 4}, "states_at_the_fermi_level_per_eV_per_atom_of_its_element": {"Zr 4d": 0.12, "Al 3p": 0.017, "C 2p": 0.23}}, "ground_state": {"method": "r²SCAN", "program": "our DFT code", "energy_above_hull_meV_per_atom": 33, "magnetic_order": "none"}, "notes_on_the_results": {"notes": ["Part of Zr 4d lies far down, among the s bands, which pull its lower mark down to −9.4 eV, and can pull its centre too, which comes out at −3.47 eV, so neither is given as a value.", "Part of Al 3p lies far down, among the s bands, which pull its lower mark down to −11.7 eV, and can pull its centre too, which comes out at −6.04 eV, so neither is given as a value.", "Within 1.5 eV of the Fermi level the density of states, per eV and atom and averaged over about 0.1 eV, is highest (0.62) at −1.45 eV. Within 1.5 eV of the Fermi level it is lowest (0.068) at +0.50 eV."]}, "run_times": {"this_property": ["Our DFT code, r²SCAN single point with density of states (13 atoms, 12×12×12 k-mesh, 23×23×23 k-mesh for the density of states): 50 s on 16 vCPUs (AMD EPYC)."]}}